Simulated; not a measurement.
{"formula": "BaCaZn", "space_group": "P4/nmm", "property": "one free layer's structure and bands, and the energy to peel it off the crystal", "method": {"name": "r²SCAN+rVV10", "program": "dft", "known_error": "In our tests its exfoliation energies lay within the wide scatter of measurements for three crystals and 35% under the one measurement for a fourth, and of gapless layers only graphene has been compared, whose work function it put 0.3 eV too low."}, "notes": ["The layer's values leave out spin–orbit coupling.", "The layer was relaxed with about 14 Å of vacuum between its images, keeping its symmetry, and wasn't tested for distortions or unstable vibrations. Its cell is converged to about 0.3% by its stress, with any steps made between relaxations in fixed cells.", "The space group and the ground state are the bulk crystal's, as are the sizes of the errors in the later notes, though their warnings about the method hold for the layer too."], "caution": "Some of these results are doubtful; see the notes after them.", "values": {"exfoliation_energy_meV_per_Å2": 46.2, "exfoliation_energy_meV_per_atom": 117, "layer_band_gap_eV": 0.0, "layer_states_at_fermi_level_per_eV_per_atom": 0.81, "layer_work_function_eV": 2.72, "layer_magnetic_order": null, "layer_thickness_between_outermost_nuclei_Å": 10.2, "layer_strain_when_freed_percent": -0.6, "layer_spacing_in_the_crystal_Å": 14.01, "shortest_contact_between_layers_Å": 4.74}, "structure": {"free_layer": {"layer_group_in_its_standard_setting": "p4/nmm", "cell": {"a": 3.87, "b": 3.87, "gamma": 90.0}, "columns": ["element", "x", "y", "height_Å"], "atoms": [["Ba", 0.0, 0.0, -5.101], ["Ba", 0.5, 0.5, 5.101], ["Ca", 0.0, 0.0, -1.453], ["Ca", 0.5, 0.5, 1.453], ["Zn", 0.5, 0.5, -3.063], ["Zn", 0.0, 0.0, 3.063]], "relaxed_in": "r²SCAN+rVV10"}, "bulk_crystal": {"origin_choice": 2, "cell": {"a": 3.892, "c": 14.005}, "sites": [["Ba", "2c", 0.25, 0.25, 0.1379], ["Ca", "2c", 0.25, 0.25, 0.3995], ["Zn", "2c", 0.25, 0.25, 0.7112]], "relaxed_in": "r²SCAN+rVV10", "starting_structure": "a calculated one from the Open Quantum Materials Database"}}, "ground_state": {"method": "r²SCAN+rVV10", "program": "dft", "energy_above_hull_meV_per_atom": 24, "magnetic_order": "ferromagnetic", "kind_of_order_is_decided_in_this_method": false}, "notes_on_the_results": {"notes": ["Those differ slightly, which adds to the error of any difference between the runs, and can by itself fail a check.", "The crystal's moments died in the free layer, and its values are without them. But its runs passed through a lower state on the way, so it may well be magnetic, and no order is given.", "The shortest contact between the crystal's layers is Ba–Ba, which may be partly a chemical bond, unlike those in the van der Waals crystals of our tests.", "The remaining notes are on the crystal's structure and ground state.", "The magnetic order is undecided, since the lowest states are too close to rank with confidence. DFT often gives a metal weak moments that the real one lacks, so this one's may not be real."]}, "run_times": {"this_property": ["r²SCAN+rVV10 single point, 2 runs (6 atoms, 980 k-points, spin-polarised): 20 s to 2.1 min each on 16 vCPUs (AMD EPYC).", "r²SCAN+rVV10 single point, 5 runs (6 atoms, 196 k-points, cell with vacuum): from 20 s to 1.8 min (spin-polarised) on 4 vCPUs (AMD EPYC), summing to 6.3 min.", "r²SCAN+rVV10 relaxation in a fixed cell, 3 runs (6 atoms, 196 k-points, cell with vacuum, 4 steps): 27 to 42 s each on 16 vCPUs (AMD EPYC), summing to 1.7 min.", "r²SCAN+rVV10 single point with band energies (6 atoms, 196 k-points, bands at 77 k-points, cell with vacuum): 11 s on 16 vCPUs (AMD EPYC).", "Together these used 95 vCPU-minutes."]}}